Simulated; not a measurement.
{"formula": "Ga3AlAs4", "space_group": "P-43m", "property": "a dopant's or impurity's charge states, levels and formation energy", "of": {"defect": "interstitial Cr"}, "series": ["Guests between the atoms in Ga3AlAs4 (P-43m)", "Cr between the atoms in different crystals"], "results": {"r²SCAN": {"method": {"name": "r²SCAN supercell at one k-point, searched from several starting structures in PBEsol, corrected for its size, and set against HSE06's band edges, with the energies of the states that are stable or nearly so from a larger supercell of 96 atoms at four k-points", "program": "VASP 6.6.1 for the supercells and the alignment of the band edges, and our DFT code for the host's permittivities, gap in HSE06 and competing phases, with our own scripts for the search, the relaxations and the size correction", "known_error": "As it's run here, against 10 measured levels of interstitials (all in Si or Ge), this method was 0.08 eV off on average, or 7% of the gap (18% at worst), where guessing mid-gap is 27% off. Any that it didn't find in the gap (2) count as at its edge. That passed our mark. The tests of the method as it's run here weren't blind: the calculation, and our rules for which values count, were refined after results on those cases had been seen, though nothing was fitted to them. Formation energies were checked only for 8 interstitial 3d metals in Si, and were 0.43 eV (16%) from measured ones on average, and mostly too low.", "formation_energies": "They are VASP's, all raised by 0.04 eV, which is our DFT code's difference from it on single points at a charge of +1, each with its own elements. That is because VASP's PAW files here are lighter."}, "values": {"host_band_gap_in_HSE06_eV": 1.67, "stable_charges": [1, 0], "further_charges_may_be_stable": true, "transition_levels": [{"charges": "+1/0", "above_valence_band_eV": null, "below_conduction_band_eV": null}], "formation_energy_with_fermi_level_at_valence_band_top_eV": {"+3": 1.61, "+2": 1.16, "+1": 1.14, "0": null}, "formation_energy_with_fermi_level_in_mid_gap_eV": 1.98, "growth_for_these_energies": {"favours_the_defect": "most", "chemical_potentials_from_elements_at_0_K_eV": {"Cr": -0.07}, "in_equilibrium_with": ["solid CrGa (structure by analogy)", "solid CrAs from the Materials Project", "solid GaAs from the Materials Project"]}, "unpaired_electrons": {"+1": 5}}, "bader_charges": {"method": "Bader's partition of r²SCAN's density in our DFT code, on VASP's structures and spins, in units of e. They are usually much smaller than formal charges.", "by_the_cell's_charge": {"+1": {"guest": 0.77, "nearest_neighbours": [{"element": "Ga", "count": 6, "mean_charge": 0.73, "in_the_perfect_crystal": 0.77}, {"element": "As", "count": 4, "mean_charge": -1.14, "in_the_perfect_crystal": -1.1}]}}}, "second_code": {"method": "Our DFT code repeated the stable states in r²SCAN as single points on VASP's structures and spins, with its own PAW files and its own energies of the elements. It then searched each for a lower electronic state, with the spin free and the atoms held. The structures, the band edges, any change in a larger supercell and any hydrogen-like estimate are taken from the first calculation, so those aren't checked.", "formation_energy_from_the_elements_in_mid_gap": {"VASP_eV": 1.87, "dft_eV": 1.91, "difference_as_percent": 2.0}, "search_by_charge": {"+1": "It found no state more than 0.05 eV lower."}}}, "HSE06": {"method": {"name": "HSE06 supercell at one k-point, with the atoms relaxed from where r²SCAN left them after a search in PBEsol, and corrected for its size, with r²SCAN's changes of energy in a larger supercell of 96 atoms at four k-points", "program": "Our DFT code, after the semilocal runs in VASP 6.6.1, with our own scripts for the search, the relaxations and the size correction", "known_error": "As it's run here, against 9 measured levels of interstitials (all in Si or Ge), this method was 0.13 eV off on average, or 12% of the gap (28% at worst), where guessing mid-gap is 26% off. Any that it didn't find in the gap (2) count as at its edge. That missed our pass mark, since it lacked over a fifth of the levels. It gave no value for 1 more. The tests of the method as it's run here weren't blind: the calculation, and our rules for which values count, were refined after results on those cases had been seen, though nothing was fitted to them."}, "values": {"host_band_gap_eV": 1.67, "stable_charges": [2, 1, 0], "further_charges_may_be_stable": true, "transition_levels": [{"charges": "+2/+1", "above_valence_band_eV": 0.02, "below_conduction_band_eV": 1.66}, {"charges": "+1/0", "above_valence_band_eV": null, "below_conduction_band_eV": null}]}}, "DD-RSH-CAM": {"method": {"name": "DD-RSH-CAM supercell at one k-point, with the atoms relaxed from where r²SCAN left them after a search in PBEsol, and also from where the other hybrid did, and corrected for its size, with r²SCAN's changes of energy in a larger supercell of 96 atoms at four k-points", "program": "Our DFT code, after the semilocal runs in VASP 6.6.1, with our own scripts for the search, the relaxations and the size correction", "known_error": "As it's run here, against 9 measured levels of interstitials (all in Si or Ge), this method was 0.23 eV off on average, or 20% of the gap (54% at worst), and mostly too high, where guessing mid-gap is 26% off. Any that it didn't find in the gap (2) count as at its edge. That missed our pass mark, since it lacked over a fifth of the levels. It gave no value for 1 more. The tests of the method as it's run here weren't blind: the calculation, and our rules for which values count, were refined after results on those cases had been seen, though nothing was fitted to them."}, "values": {"host_band_gap_eV": 1.89, "stable_charges": [2, 1, 0], "transition_levels": [{"charges": "+2/+1", "above_valence_band_eV": 0.2, "below_conduction_band_eV": 1.69}, {"charges": "+1/0", "above_valence_band_eV": 1.8, "below_conduction_band_eV": 0.09, "doubt": "One of its states may have a widely spread carrier, so it is less sure"}], "capture_of_a_carrier": {"check_of_the_relaxation_energy": {"method": "r²SCAN in VASP, on its own structures, corrected for each cell's size", "in_the_first_supercell_at_one_k_point_eV": 0.33, "in_96_atoms_with_four_k_points_eV": 0.33}, "charge_before": 2, "captures": "electron", "zero_phonon_line_eV": 1.69, "relaxation_energy_eV": 0.27, "mean_phonon_energy_meV": null, "huang_rhys_factor": null, "classical_barrier_to_nonradiative_capture_eV": null, "emission_peak_if_radiative_eV": 1.42, "emission_width_at_300_K_eV": null}}}}, "agreement": "The functionals r²SCAN, HSE06 and DD-RSH-CAM agree that this defect can turn positive (a donor level), but not on its charges: in r²SCAN it is stable at a charge of +1 and 0; in HSE06 and DD-RSH-CAM at +2, +1 and 0. A level counts here however deep it is, and needn't dope the crystal. Further charges may be stable in r²SCAN and HSE06. The one level that can be compared is (+2/+1): HSE06 and DD-RSH-CAM put it 1% and 11% of the way up their gaps, and differ by 10% of the gap. Levels that aren't settled in r²SCAN and HSE06 are left out of this comparison, and may differ more. These results aren't independent: the hybrids start from r²SCAN's structures and spins, or from each other's, and try no other charge, and r²SCAN takes HSE06's band edges.", "formation_energy_from_the_elements_in_mid_gap": {"about": "The guest comes from its element at 0 K, and any atom that it replaces returns to its own, so no compound limits their chemical potentials. The Fermi level is in the middle of HSE06's gap, and each method has its own lowest charge there. The elements have r²SCAN's structures and magnetic orders in each method, but for weak moments and moves worth under 0.05 eV, and any change that r²SCAN found in a larger supercell is added in each. Unless it's noted otherwise, the r²SCAN and rev-vdW-DF2 values are VASP's, shifted by our DFT code's difference from it on single points in r²SCAN. The HSE06 value comes from the same code and supercells as its levels, with no dispersion forces. The rev-vdW-DF2 value comes from single points in VASP on r²SCAN's structures and spins, at each charge within 0.5 eV of the lowest in r²SCAN. HSE06's and rev-vdW-DF2's formation energies haven't been checked against measurements.", "r²SCAN": {"program": "VASP, shifted towards our DFT code", "charge": 1, "energy_eV": 1.91}, "HSE06": {"no_value": "It isn't settled in this method."}, "rev-vdW-DF2": {"program": "VASP, shifted towards our DFT code", "charge": 1, "energy_eV": 2.41}, "agreement": {"on_the_sign": "they agree", "spread_eV": 0.5, "spread_as_percent_of_the_mean_size": 23}}, "explaining_quantities": {"about": "These are for the first supercell, and the charges that came out stable, except those whose energy is only an estimate. Each functional relaxes from the last one's structure, and stops once it's predicted to gain under 8 meV more (16 in r²SCAN, after its first step), so distances may be a few hundredths of an Å off its own minimum, or still the last one's. One k-point can split bonds that should be equal, by as much as 6% for a soft centre in a narrow gap, and so a splitting of that size doesn't show a real distortion. A guest's move off its site may be false too. Orbitals are Kohn–Sham ones at the supercell's one k-point, which misses the band edges, and count from that functional's own valence-band top with no correction for the cell's charge, so they aren't transition levels. The nearest atoms needn't all be bonded.", "host_band_edges_on_r²SCAN's_structure_with_the_mean_potentials_aligned": {"r²SCAN": {"valence_band_top_eV": 0.0, "conduction_band_bottom_eV": 1.28}, "HSE06": {"valence_band_top_eV": -0.18, "conduction_band_bottom_eV": 1.49}}, "host_static_permittivity_in_r²SCAN_principal_values": [12.6, 12.6, 12.6], "r²SCAN": {"moments_and_shares": "within VASP's atomic spheres", "by_charge": {"+1": {"nearest_atoms_Å": {"As": [2.53, 2.54, 2.56, 2.56], "Ga": [2.85, 2.88, 2.89, 2.91, 2.91, 2.94]}, "largest_move_of_a_host_atom_Å": 0.11, "the_cell's_moment_μB": 5, "moment_on_the_guest_μB": 3.59, "highest_filled_orbital": {"eV": 0.14, "percent_on_the_guest": 64}, "lowest_empty_orbital": {"eV": 1.71, "percent_on_the_guest": 14}}}}, "HSE06": {"moments_and_shares": "Hirshfeld's and Voronoi's, in our DFT code", "by_charge": {"+2": {"nearest_atoms_Å": {"Ga": [2.65, 2.66, 2.67], "Al": [2.68], "As": [2.75, 2.76, 2.78, 2.8, 2.87, 2.91]}, "largest_move_of_a_host_atom_Å": 0.23, "the_cell's_moment_μB": 4, "moment_on_the_guest_μB": 3.62, "highest_filled_orbital": {"eV": -0.47, "percent_on_the_guest": 20}, "lowest_empty_orbital": {"eV": 1.01, "percent_on_the_guest": 52}}, "+1": {"no_atom_moved_in_this_functional": true, "nearest_atoms_Å": {"As": [2.53, 2.54, 2.56, 2.56], "Ga": [2.85, 2.88, 2.89, 2.91, 2.91, 2.94]}, "largest_move_of_a_host_atom_Å": 0.11, "the_cell's_moment_μB": 5, "moment_on_the_guest_μB": 3.99, "highest_filled_orbital": {"eV": -0.14, "percent_on_the_guest": 36}, "lowest_empty_orbital": {"eV": 2.1, "percent_on_the_guest": 5}}}}, "DD-RSH-CAM": {"moments_and_shares": "Hirshfeld's and Voronoi's, in our DFT code", "by_charge": {"+2": {"nearest_atoms_Å": {"Ga": [2.67, 2.68, 2.68], "Al": [2.69], "As": [2.75, 2.76, 2.78, 2.79, 2.86, 2.9]}, "largest_move_of_a_host_atom_Å": 0.25, "the_cell's_moment_μB": 4, "moment_on_the_guest_μB": 3.68, "highest_filled_orbital": {"eV": -0.64, "percent_on_the_guest": 6}, "lowest_empty_orbital": {"eV": 1.69, "percent_on_the_guest": 53}}, "+1": {"nearest_atoms_Å": {"As": [2.54, 2.56, 2.57, 2.57], "Ga": [2.87, 2.89, 2.9, 2.91, 2.91, 2.93]}, "largest_move_of_a_host_atom_Å": 0.11, "the_cell's_moment_μB": 5, "moment_on_the_guest_μB": 4.14, "highest_filled_orbital": {"eV": -0.33, "percent_on_the_guest": 24}, "lowest_empty_orbital": {"eV": 2.16, "percent_on_the_guest": 4}}, "0": {"nearest_atoms_Å": {"As": [2.56, 2.56, 2.57, 2.57], "Ga": [2.88, 2.88, 2.89, 2.89, 2.89, 2.92]}, "largest_move_of_a_host_atom_Å": 0.1, "the_cell's_moment_μB": 4, "moment_on_the_guest_μB": 4.09, "highest_filled_orbital": {"eV": 1.76, "percent_on_the_guest": 4}, "lowest_empty_orbital": {"eV": 2.18, "percent_on_the_guest": 4}}}}}, "structure": {"host": {"relaxed_in": "r²SCAN", "relaxed_by": "our DFT code", "cell": {"a": 5.671}, "sites": [["Ga", "3c", 0, 0.5, 0.5], ["Al", "1a", 0, 0, 0], ["As", "4e", 0.2498, 0.2498, 0.2498]], "starting_structure": "an ordered model of a disordered alloy, made by putting other elements into a structure from the Materials Project or the Crystallography Open Database and relaxing it with the learned potential PET-OMat"}, "defect_in_r²SCAN": {"supercell_vectors_Å": [[-5.671, -5.671, 5.671], [-5.671, 5.671, 5.671], [-5.671, 0.0, -11.342]], "the_16_nearest_atoms_from_the_guest_by_charge_Å": {"+1": [["As", -1.47, 1.43, 1.47], ["As", 1.49, 1.42, -1.49], ["As", -1.45, -1.51, -1.47], ["As", 1.48, -1.51, 1.45], ["Ga", 0.01, 2.85, -0.01], ["Ga", 0.02, -0.04, 2.88], ["Ga", -2.89, -0.03, -0.01], ["Ga", 0.0, -0.04, -2.91], ["Ga", 2.91, -0.04, 0.0], ["Ga", 0.01, -2.94, -0.01], ["As", -1.41, 4.21, -1.44], ["As", 1.45, 4.21, 1.41], ["As", -4.25, 1.38, -1.44], ["As", 1.45, 1.39, 4.25], ["As", -1.4, -1.46, 4.25], ["As", -1.42, 1.39, -4.27]]}}}, "notes": {"on all the methods": ["Charges from +6 to −4 were calculated, in a supercell of 48 atoms whose images lie 9.8 Å apart. There, at one mean-value k-point, away from Γ, VASP relaxed 199 defect structures with PBEsol, and then, with r²SCAN, the best at each charge that the defect held. A relaxation stops, often at its first step in the second functional, once it is predicted to gain under 4 meV more in the first or 8 meV in the second (16 after its first step), and that gain is counted. One that runs out of steps may have up to 50 meV left. The size correction (after Kumagai and Oba) uses a static permittivity of 12.6. Of the structures in PBEsol, 96 began from random places, at charges of +3, +2, +1 and 0. An earlier best structure at each such charge was also relaxed further in PBEsol, towards a tolerance of 0.2 meV. Where PBEsol left other forms near the best there, the lowest few were relaxed in r²SCAN too. Last, six in PBEsol began from the best structure of a nearby charge. That stage, with its finds carried to nearby charges, lowered the first supercell's own state by 0.20 eV at +1 and 0.12 eV at 0.", "Only its likeliest places and some random ones were calculated, so a lower one may have been missed.", "A guest that takes a host atom's site, and leaves that atom between the others, can count as this defect too, but the search often misses such forms. The values aren't compared with those of the two as separate defects, which may cost less.", "Only the nearest neighbours are listed, so longer bonds may be left out.", "Every value leaves out spin–orbit coupling, which in r²SCAN narrows the host's gap by 0.10 eV (8%).", "The host was relaxed with its symmetry kept. On a coarser k-mesh that both codes took, VASP's gap with the supercell's PAW files differs from our DFT code's in HSE06 by −0.017 eV (−1.0%), and in DD-RSH-CAM by −0.084 eV (−4.5%). The conduction-band bottom is set by our DFT code's gap, so depths below it from VASP's cells would change by as much against VASP's own.", "DD-RSH-CAM's share of exact exchange comes from the electronic permittivity in r²SCAN, and wasn't made self-consistent. Fitted to the screening in the random-phase approximation on r²SCAN's bands, its inverse range is 1.20 Å⁻¹.", "The search can still miss a lower structure. In 91 settled defects of a random sample, twelve further random starting structures at each charge that they held lowered the least energy at some Fermi level by over 0.1 eV in 11, in r²SCAN's first supercell. The median of those falls was 0.4 eV (17% of the gap), and the largest 1.9 eV. Counting unstable charges too, 27 of 424 states fell by over 0.1 eV. This record's search had one more round than was tested there, and how often that still misses a structure wasn't measured.", "At a charge of +1 and 0, the search's last stage replaced its earlier state, for a gain of under 0.5 eV. That earlier state could still be the lower in a larger supercell or a hybrid.", "To scale any error here, 0.1 eV is 6% of this crystal's gap in HSE06. The tests and other runs of ours that the methods' notes cite mostly used earlier builds of the programs."], "on r²SCAN": ["Aligned by the mean electrostatic potential, HSE06's valence-band top lies 0.18 eV below r²SCAN's, and its conduction-band bottom 0.21 eV above r²SCAN's, whose gap is 1.28 eV with the supercell's settings. Unless it is said below, a deep level stays put while those edges move, so its depth changes by that edge's shift.", "With r²SCAN, VASP also relaxed the states that are stable or nearly so in a larger supercell, of 96 atoms whose images lie 13.9 Å apart, and corrected them likewise. That changed their energies by +0.02 eV at +2, −0.01 eV at +1 and −0.06 eV at 0. In that cell they and the perfect crystal were last relaxed with four k-points in place of one, which by itself changed their energies by up to 0.05 eV. The results include those changes, while the structures are the first cell's. Any other charge takes the change of the nearest one that was repeated. Counting from the valence-band top, the first cell alone gave (+2/+1) at 0.01 eV; (+1/0) not settled.", "The level (+1/0) isn't given: a further electron may well be held like the one before it, but this method can't show how deeply. It isn't known whether the defect can turn negative.", "At a charge of +1, with five unpaired electrons and 93% of the atoms' spin on one Cr, it has 4 As at 2.53 to 2.56 Å and 6 Ga at 2.85 to 2.94 Å.", "These energies put the crystal 3 meV per atom above its competing phases of other formulas, which is within the functional's error, so it is taken as level with them, which narrows the chemical potentials' range or fixes them. From its element at 0 K, whatever else that would form, it costs 0.07 eV less.", "Where Cr has a partly filled d or f shell, its levels are less sure, since r²SCAN misplaces such a shell. At a charge of −2 a state with four unpaired electrons lay lowest in PBEsol, but had some of its charge in a band. So the one that was kept, with two unpaired electrons, may be an excited state, and that charge more stable than it seems.", "These further numbers aren't settled. By r²SCAN's own states, at +6, +5, +4, +3, +2, +1, 0, −1, −2, −3 and −4, (+1/0) lies 0.13 eV inside the conduction band.", "These numbers aren't settled, and are only for information. With the Fermi level at the valence-band top, the formation energy came out at 2.81 eV or less at a charge of 0. A bound isn't a run's energy, but that of the next charge with a weakly bound carrier added.", "With the Fermi level at the valence-band top, the formation energy is 3.21 eV at a charge of +4, 7.52 eV at −2 and 10.28 eV at −3. By these runs those charges are never stable, and in a larger cell the defect may not keep them.", "No formation energy is given at a charge of +6 or −4, where the spin that lay lowest in PBEsol had some of its charge in a band, so that the one that was kept may be an excited state.", "The size correction reaches 1.7 eV in the first supercell, so the energy at a charge of +3 is less sure.", "The chemical potentials rest on energies at 0 K in r²SCAN, by our DFT code, of the elements, the host and any competing phases, each relaxed within its symmetry and searched for lower magnetic states in small cells. Those phases were picked from lists of known and predicted crystals by earlier calculations and learned potentials' estimates, so one may have been missed. Unmeasured cells that seem to be only the host with a little of the guest weren't counted."], "on HSE06": ["Our DFT code then relaxed the perfect cell and 13 of the defect's structures in HSE06, on the same lattice. The perfect cell's atoms hardly moved. The valence-band top and the gap of 1.67 eV are HSE06's by our DFT code for the crystal's own cell, whose atoms were relaxed likewise, but on a k-mesh and with its symmetry kept. That hardly changed the gap.", "At each structure's end our DFT code searched for a lower electronic state, with the net spin free. The atoms were held in that search, so it can miss a state that is lower only once they have moved. At a charge of +6 it found a state 0.25 eV lower, with a net moment of 0.0 μB, which isn't counted, since a carrier is in a band or a wide orbital there, which gains too much by exchange with itself in so small a cell. At a charge of −4 it found a state 0.91 eV lower, with a net moment of 4.0 μB, which isn't counted, since a carrier is in a band or a wide orbital there, which gains too much by exchange with itself in so small a cell.", "With r²SCAN, VASP also relaxed the states that are stable or nearly so in a larger supercell, of 96 atoms whose images lie 13.9 Å apart, and corrected them likewise. That changed their energies by +0.02 eV at +2, −0.01 eV at +1 and −0.06 eV at 0. In that cell they and the perfect crystal were last relaxed with four k-points in place of one, which by itself changed their energies by up to 0.05 eV. HSE06 wasn't run in that cell, and its energies at those charges are given the same changes. Any other charge takes the change of the nearest one that was repeated.", "As the Fermi level rises through the gap, the defect's charge goes from +2 to +1, then 0. (+2/+1) lies 0.02 eV above the valence-band top and 1.66 eV below the conduction-band bottom. (+1/0) isn't settled: at a charge of 0, a further electron may well be held like the one before it, but this method can't show by how much. It isn't known whether the defect can turn negative.", "Counting from the valence-band top, the study from r²SCAN's energies, in the same gap, has (+1/0) not settled.", "At a charge of +2, with four unpaired electrons and 90% of the atoms' spin on one Cr, it has 3 Ga at 2.66 Å, 1 Al at 2.68 Å and 6 As at 2.75 to 2.91 Å. At a charge of +1, with five unpaired electrons and 80% of the atoms' spin on one Cr, it has 4 As at 2.53 to 2.56 Å and 6 Ga at 2.85 to 2.94 Å.", "The defect's own relaxation in HSE06 gained 0.11 eV at +6, 0.01 eV at +4, 0.01 eV at +3, 0.01 eV at +2, 0.00 eV at +1, 0.01 eV at 0, 0.05 eV at −2, 0.05 eV at −3 and 0.30 eV at −4.", "Where Cr has a partly filled d or f shell, its levels are less sure, since its starting structures and spins come from semilocal functionals, and a hybrid too can misplace such a shell. That near the valence-band top, and at so high a charge, (+2/+1) may not lie in the gap at all, given the error of the correction for the cell's size.", "These further numbers aren't settled. Another state at a charge of 0 isn't counted, since a carrier has a wide orbital, which in so small a cell gains too much by exchange with itself. If it is counted, then by HSE06's own states, at +6, +4, +3, +2, +1, 0, −2, −3 and −4, (+1/0) lies 0.12 eV inside the conduction band. The energy of so spread an electron depends on the cell. At its one k-point, the perfect crystal's lowest empty level lies 0.60 eV above the conduction-band bottom, and the electron gains up to 0.12 eV by exchange with itself."], "on DD-RSH-CAM": ["Our DFT code then relaxed the perfect cell and 14 of the defect's structures in DD-RSH-CAM, on the same lattice. The perfect cell's atoms moved by up to 0.01 Å, which gained 0.01 eV, and the defect's structures were given the same moves beforehand. The valence-band top and the gap of 1.89 eV are DD-RSH-CAM's by our DFT code for the crystal's own cell, whose atoms were relaxed likewise, but on a k-mesh and with its symmetry kept. That widened the gap by 0.01 eV. DD-RSH-CAM's share of exact exchange falls from 100% at short range to 9% at long range, which is the inverse of the crystal's electronic permittivity, and is half way between at 0.4 Å.", "A carrier is widely spread in the hybrid. Such an electron's level is less sure, and for interstitial 3d metals in Si has come out too shallow.", "At each structure's end our DFT code searched for a lower electronic state, with the net spin free. The atoms were held in that search, so it can miss a state that is lower only once they have moved. At a charge of +6 it found a state 1.38 eV lower, with a net moment of 2.0 μB, which isn't counted, since a carrier is in a band or a wide orbital there, which gains too much by exchange with itself in so small a cell. At a charge of −2 it found a state 0.06 eV lower, with a net moment of 4.0 μB, which isn't counted, since a carrier is in a band or a wide orbital there, which gains too much by exchange with itself in so small a cell.", "At a charge of 0 the defect was also relaxed from the structure and spin that it has in HSE06, which gave no clearly lower state that it holds tightly.", "With r²SCAN, VASP also relaxed the states that are stable or nearly so in a larger supercell, of 96 atoms whose images lie 13.9 Å apart, and corrected them likewise. That changed their energies by +0.02 eV at +2, −0.01 eV at +1 and −0.06 eV at 0. In that cell they and the perfect crystal were last relaxed with four k-points in place of one, which by itself changed their energies by up to 0.05 eV. DD-RSH-CAM wasn't run in that cell, and its energies at those charges are given the same changes. Any other charge takes the change of the nearest one that was repeated.", "As the Fermi level rises through the gap, the defect's charge goes from +2 to +1, then 0. (+2/+1) lies 0.20 eV above the valence-band top and 1.69 eV below the conduction-band bottom. (+1/0) lies 1.80 eV above the valence-band top and 0.09 eV below the conduction-band bottom. No negative state was found to be stable in the gap.", "Counting from the valence-band top, the study from r²SCAN's energies, in HSE06's gap of 1.7 eV, has (+1/0) not settled.", "At a charge of +2, with four unpaired electrons and 92% of the atoms' spin on one Cr, it has 3 Ga at 2.68 Å, 1 Al at 2.69 Å and 6 As at 2.75 to 2.90 Å. At a charge of +1, with five unpaired electrons and 83% of the atoms' spin on one Cr, it has 4 As at 2.54 to 2.57 Å and 6 Ga at 2.87 to 2.93 Å. At a charge of 0, with four unpaired electrons and 82% of the atoms' spin on one Cr, it has 4 As at 2.57 Å and 6 Ga at 2.88 to 2.92 Å.", "In DD-RSH-CAM some of the charge is in a band at a charge of +4, −3 and −4, so those are left out.", "The defect's own relaxation in DD-RSH-CAM gained 0.08 eV at +6, 0.02 eV at +3, 0.02 eV at +2, 0.01 eV at +1, 0.02 eV at 0 and 0.29 eV at −2. At a charge of 0 a carrier has a wide orbital, which in so small a cell gains up to 0.17 eV too much by exchange with itself, so it may be bound that much less.", "At a charge of +2 the defect can capture an electron from the conduction-band bottom, which frees 1.69 eV. The atoms then rearrange, by 18.0 amu^½ Å in mass-weighted distance, and give 0.27 eV to phonons, so the emission peaks at 1.42 eV. Of that relaxation, 0.02 eV is the correction for the cell's size, mostly for the ions' polarisation beyond it. The motion and its forces are only those within the cell. An atom moves by 1.5 Å or more, even to the nearest copy of the final structure. Any error in DD-RSH-CAM's gap passes into these energies. So this capture's relaxation probably includes a step from one well to another, which one pair of parabolas doesn't describe, and no phonon energy, Huang–Rhys factor, barrier or width is given. This isn't the light of a transition within Cr's own d or f shells, which wasn't calculated. This hybrid's light, as it's calculated here, wasn't checked against measurement.", "Where Cr has a partly filled d or f shell, its levels are less sure, since its starting structures and spins come from semilocal functionals, and a hybrid too can misplace such a shell. That near the valence-band top, and at so high a charge, (+2/+1) may not lie in the gap at all, given the error of the correction for the cell's size."]}, "run_times": ["HSE06 single point, with a search for lower states, in our DFT code (48 atoms): 221 s on 8 vCPUs (AMD EPYC).", "HSE06 relaxation, with a search for lower states, in our DFT code, 15 runs (48 to 49 atoms): 96 to 7,573 s each on 8 vCPUs (AMD EPYC, Intel Xeon).", "HSE06 band edges of the host in our DFT code, 2 runs (8 atoms): 16 to 22 s each on 16 vCPUs (AMD EPYC, Intel Xeon).", "HSE06 relaxation of the host's own cell in our DFT code (8 atoms): 14 s on 8 vCPUs (AMD EPYC).", "DD-RSH-CAM single point, with a search for lower states, in our DFT code, 2 runs (48 to 49 atoms): 241 to 308 s each on 8 vCPUs (AMD EPYC).", "DD-RSH-CAM relaxation, with a search for lower states, in our DFT code, 16 runs (48 to 49 atoms): 134 to 6,883 s each on 8 vCPUs (AMD EPYC, Intel Xeon).", "DD-RSH-CAM band edges of the host in our DFT code, 2 runs (8 atoms): 21 to 25 s each on 16 vCPUs (AMD EPYC, Intel Xeon).", "DD-RSH-CAM relaxation of the host's own cell in our DFT code (8 atoms): 29 s on 8 vCPUs (Intel Xeon).", "HSE06 single point of a reference in our DFT code (2 atoms): 29 s on 8 vCPUs (AMD EPYC).", "r²SCAN single point, with a search for lower states, in our DFT code, 2 runs (48 to 49 atoms): 32 to 177 s each on 8 vCPUs (AMD EPYC, Intel Xeon).", "r²SCAN single point of a reference in our DFT code (2 atoms): 8 s on 8 vCPUs (AMD EPYC)."]}